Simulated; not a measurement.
{"subject": "a clean grain boundary", "material": "W (bcc)", "boundary": "Σ29 (423)[11-2] symmetric tilt boundary", "method": "Plane-wave PAW DFT in our DFT code, at 0 K, without vibrations or spin–orbit coupling. The cell is a periodic bicrystal of 86 atoms, with two equivalent boundaries about 13 Å apart. r²SCAN relaxed its atoms (to 0.01 eV/Å, from a shaken start in place of the program's test for saddles) and its third vector, with the other two held at r²SCAN's bulk lattice. The boundary's energy is the bicrystal's excess over the perfect crystal, on the same k-points in the plane. The work of separation is the energy to part one boundary into two faces in the same repeat, so it has no plastic work and no larger reconstruction. The faces are as the cut leaves them, and may keep part of the boundary. r²SCAN relaxed the faces on a coarser mesh, and their energy is on the bicrystal's. The values in PBEsol and RPBE are single points on r²SCAN's structures, scaled evenly to each method's own bulk volume. The bicrystal's mesh has 60 k-points, a Gaussian smearing of 0.15 eV is extrapolated to none, and the smooth cutoff's middle is 450 eV in r²SCAN, 450 eV in PBEsol and 450 eV in RPBE. The search for lower electronic states was on for these energies.", "search": "Potentials only proposed the structures. 1,411 trials, many with annealing, varied the grains' slide and the boundary's number of atoms, in repeats of up to 2 coincidence cells. Most ran on the learned potential NEP89, and the learned potential PET-MAD ranked the best. The first two searches, which were independent, ended on the same energy. r²SCAN relaxed 4 candidates, and this is the lowest that ended soundly, or the simplest within 0.003 J/m² plus 0.7% of it. The cut is the weakest that the potential found among 80 flat and wavy ones.", "lab_check": "This sort missed its lab check, of clean boundaries in metals. The median of three of our higher-energy boundaries stood for a polycrystal. The energies were measured hot, and ours are at 0 K. Works of separation are unchecked.", "our_tests": "These are of samples from all our crystals. Of 62 boundaries searched again, about three times as long and from other seeds, 4 fell by 3 to 5% in energy and no other by over 1%. In 30, grains 1.7 times as thick changed the energy by 1.3% on average (at most 6.5%), and the excess volume by 0.03 Å (10% of its mean). Relaxing 13 again, with no symmetry and the program's own tolerances and test for saddles, left 12 within 0.5%, while one grain of the other transformed. On six, VASP's r²SCAN was within 3% of our DFT code's in the work of separation, and in the energy within 4%, or 0.003 J/m² for a twin of 0.02.", "geometry": {"relation": "The upper grain is the lower one turned by 180° about the boundary's normal.", "disorientation_deg": 46.4, "lower_grain's_directions": {"x": "[11-2]", "y": "[-7 11 2]"}, "r²SCAN_lattice_constants_A": [3.169, 3.169, 3.169], "in_series": ["symmetric tilt about [11-2], at 149.6° (the tilt angle, which is 0° on (1-10))"]}, "boundary_energy_J_m2": {"r²SCAN": 2.698, "PBEsol": 2.58, "RPBE": 2.406}, "work_of_separation_J_m2": {"r²SCAN": 5.12, "PBEsol": 5.32, "RPBE": 4.44}, "agreement": "The methods agree on the sign of the boundary's energy, and span 11% of r²SCAN's value. The methods agree on the sign of the work of separation, and span 17% of r²SCAN's value.", "r²SCAN_plain_faces": {"about": "r²SCAN relaxed the perfect crystal's slab, 14 Å thick or more and in its smallest repeat, at the flat cut on this plane that the potential found weakest. Where the grains' planes differ, it's the mean of their two slabs. The work to those faces is the work of that cleaving less the boundary's energy.", "work_of_cleaving_the_perfect_crystal_J_m2": 7.84, "work_of_separation_to_those_faces_J_m2": 5.14}, "r²SCAN_form": {"about": "A bond joins atoms within 3.83 Å. An atom is disturbed if its nearest shells, of twelve or more atoms, lie, as a root mean square, over a tenth of the shortest bond from their places in either grain. A hole's radius is the distance from its middle to the nearest nucleus. Counts are for one boundary.", "excess_volume_A3_per_A2": 0.27, "repeat_in_coincidence_cells": 1, "repeat's_area_A2": 54.1, "the_boundary's_plane_is": "no mirror or glide plane", "disturbed_atoms_per_nm2": 31.4, "net_bonds_missing_per_nm2": 11.1, "bonds_cut_in_separation_per_nm2": 55.5, "shortest_distances_A": {"bicrystal": {"W–W": 2.46}, "bulk": {"W–W": 2.74}}, "roomiest_hole's_radius_A": {"bicrystal": 2.16, "bulk": 1.77}}, "r²SCAN_sites": {"about": "The 12 most disturbed of the boundary's unlike sites, and then the bulk's.", "columns": ["element", "height_over_the_boundary_A", "in_each_repeat", "bonds", "shortest_bond_A", "mean_bond_A", "voronoi_volume_A3", "bader_charge_e"], "rows": [["W", -0.38, 1, 12, 2.46, 2.87, 15.5, -0.2], ["W", -0.45, 1, 13, 2.64, 2.91, 16.4, 0.02], ["W", -0.53, 1, 14, 2.7, 2.98, 17.0, 0.05], ["W", -0.76, 1, 14, 2.68, 3.03, 17.6, -0.03], ["W", 0.79, 1, 13, 2.53, 2.92, 15.9, -0.08], ["W", -1.02, 1, 13, 2.68, 3.05, 19.2, 0.07], ["W", 1.25, 1, 15, 2.64, 3.11, 18.0, 0.05], ["W", 1.95, 1, 12, 2.46, 2.84, 15.8, -0.03], ["W", 0.89, 1, 13, 2.67, 2.98, 17.6, -0.06], ["W", -1.72, 1, 13, 2.53, 2.92, 15.7, -0.12], ["W", 0.84, 1, 13, 2.7, 2.9, 16.1, -0.03], ["W", 2.07, 1, 13, 2.64, 2.88, 15.6, -0.08], ["W", "bulk", null, 14, 2.74, 2.93, 15.9, 0.0]]}, "r²SCAN_other_forms": [{"repeat_in_coincidence_cells": 1, "boundary_energy_J_m2": 2.707, "excess_volume_A3_per_A2": 0.27}, {"repeat_in_coincidence_cells": 2, "boundary_energy_J_m2": 2.783, "excess_volume_A3_per_A2": 0.27}], "r²SCAN_structure": {"about": "The relaxed bicrystal, in Cartesian Å. One boundary lies at z = 12.92, and the other at about 0.", "cell": [[7.762, 0.0, 0.0], [1.294, 6.967, 0.0], [0.0, 0.0, 25.845]], "atoms": ["W 5.72 4.36 0.79", "W 4.44 6.75 0.84", "W 1.82 2.13 0.89", "W 8.37 4.48 1.25", "W 5.62 0.06 1.95", "W 4.33 2.44 2.07", "W 3.05 4.83 2.20", "W 0.47 0.25 2.42", "W 6.97 2.62 2.80", "W 5.64 5.05 3.26", "W 3.00 0.50 3.45", "W 1.73 2.89 3.68", "W 8.25 5.28 4.01", "W 5.63 0.76 4.40", "W 4.31 3.14 4.65", "W 3.02 5.55 4.89", "W 0.45 0.98 5.19", "W 6.94 3.38 5.51", "W 5.62 5.79 5.83", "W 3.02 1.23 6.09", "W 1.73 3.63 6.38", "W 8.21 6.03 6.69", "W 5.63 1.47 7.01", "W 4.33 3.87 7.27", "W 3.02 6.27 7.55", "W 0.44 1.71 7.87", "W 6.92 4.12 8.18", "W 5.64 6.52 8.45", "W 3.03 1.96 8.69", "W 1.71 4.36 9.05", "W 8.21 6.74 9.38", "W 5.65 2.19 9.66", "W 4.35 4.59 9.89", "W 3.02 6.95 10.11", "W 8.15 2.44 10.55", "W 6.94 4.85 10.88", "W 4.35 0.29 11.06", "W 3.01 2.70 11.20", "W 1.66 5.01 11.90", "W 6.89 0.50 12.16", "W 5.71 2.91 12.39", "W 4.34 5.24 12.48", "W 1.79 0.64 12.54", "W 3.33 2.61 13.71", "W 4.61 0.22 13.76", "W 7.24 4.84 13.81", "W 0.69 2.49 14.17", "W 3.44 6.91 14.87", "W 4.72 4.53 14.99", "W 6.01 2.14 15.12", "W 8.59 6.72 15.35", "W 2.08 4.35 15.72", "W 3.42 1.92 16.18", "W 6.05 6.47 16.38", "W 7.32 4.07 16.60", "W 0.81 1.68 16.94", "W 3.42 6.21 17.32", "W 4.74 3.82 17.57", "W 6.04 1.42 17.81", "W 8.60 5.99 18.12", "W 2.12 3.58 18.43", "W 3.43 1.18 18.75", "W 6.03 5.74 19.01", "W 7.32 3.34 19.30", "W 0.84 0.93 19.61", "W 3.42 5.49 19.93", "W 4.72 3.09 20.19", "W 6.03 0.70 20.47", "W 8.62 5.25 20.79", "W 2.14 2.85 21.10", "W 3.42 0.44 21.37", "W 6.02 5.01 21.62", "W 7.34 2.61 21.97", "W 0.85 0.23 22.30", "W 3.41 4.77 22.58", "W 4.70 2.37 22.82", "W 6.04 0.01 23.03", "W 0.90 4.53 23.47", "W 2.11 2.11 23.80", "W 4.70 6.67 23.98", "W 6.04 4.26 24.12", "W 7.40 1.96 24.82", "W 2.16 6.47 25.09", "W 3.35 4.05 25.31", "W 4.72 1.73 25.40", "W 7.27 6.33 25.46"]}, "notes_on_the_results": {"doubts": ["In r²SCAN the cleaved cell is spin-polarised."]}, "run_times": ["search for the boundary's low forms, on the learned potential NEP89 (in LAMMPS) and the learned potential PET-MAD, 2 runs: 331 to 389 s each on 16 vCPUs (Intel Xeon).", "r²SCAN relaxation of the bulk, in our DFT code (1 atoms): 18 s on 16 vCPUs (AMD EPYC).", "r²SCAN relaxation of one form of the boundary, with single points of it and of the perfect crystal, in our DFT code, 3 runs (86 atoms): 367 to 926 s each on 16 vCPUs (AMD EPYC, AMD EPYC 9755, Intel Xeon).", "r²SCAN relaxation of one form of the boundary, with single points of it and of the perfect crystal, in our DFT code (172 atoms): 654 s on 32 vCPUs (Intel Xeon).", "r²SCAN single points of the bicrystal and the perfect crystal, in our DFT code, 2 runs (86 atoms): 1,417 to 1,920 s each on 16 vCPUs (AMD EPYC, Intel Xeon 6975P-C).", "search for the weakest cut, on the learned potential PET-MAD (86 atoms): 97 s on 16 vCPUs (AMD EPYC).", "r²SCAN relaxation and single point of the cleaved cell, in our DFT code, 2 runs (48 to 86 atoms): 1,129 to 7,030 s each on 16 vCPUs (Intel Xeon).", "PBEsol relaxation of the bulk, in our DFT code (1 atoms): 13 s on 16 vCPUs (AMD EPYC).", "PBEsol single points of the bicrystal and the perfect crystal, in our DFT code (86 atoms): 1,962 s on 16 vCPUs (Intel Xeon).", "PBEsol single point of the cleaved cell, in our DFT code (86 atoms): 418 s on 16 vCPUs (AMD EPYC).", "RPBE relaxation of the bulk, in our DFT code (1 atoms): 14 s on 16 vCPUs (AMD EPYC).", "RPBE single points of the bicrystal and the perfect crystal, in our DFT code (86 atoms): 808 s on 16 vCPUs (AMD EPYC).", "RPBE single point of the cleaved cell, in our DFT code (86 atoms): 569 s on 16 vCPUs (Intel Xeon).", "r²SCAN single points of the bicrystal and the perfect crystal, in our DFT code (172 atoms): 3,609 s on 32 vCPUs (Intel Xeon).", "search for the perfect crystal's weakest flat cut, on the learned potential PET-MAD (48 atoms): 20 s on 8 vCPUs (Intel Xeon)."]}